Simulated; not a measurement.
{"formula": "SrRuO3", "space_group": "P6_3/mmc", "property": "relaxed structure and formation energy", "method": {"name": "r²SCAN", "program": "dft", "known_error": "On oxides and halides in our tests, it missed measured formation enthalpies by 0.07 eV per atom and volumes by 1% on average. Its competing phases and elements may have used any of our builds. Put on one zero, their energies agreed within 0.13 meV per atom in nine of ten, but about one magnetic run in fifty ended in another state."}, "notes": ["A learned potential took the relaxation's first steps, and DFT finished it. No distortion of lower symmetry was looked for, except any that an order of spins or orbitals brings, so the crystal may be unstable against one.", "The hull is built from a list of measured and predicted phases of these elements, in the same method. Most of those were relaxed by a learned potential and then loosely by DFT, which in a few left the potential's cell as it was.", "In our tests the cohesive energies of 22 transition metals missed by 0.4 eV per atom on average, and a compound carries its elements' errors in proportion.", "The states at the Fermi level are averaged over about 0.1 eV.", "A label such as Sr1 counts that element's sites, in the structure's order.", "The formation energy is relative to fcc Sr (ferromagnetic in r²SCAN, unlike the real metal; the moments lower that metal by about 8 meV per Sr atom), hcp Ru and O₂ molecules.", "Without a U, r²SCAN can turn an insulating oxide or halide with moments into a metal.", "The calculation leaves out spin–orbit coupling, which is strong on Ru, and can change or remove the moments, and with them the order and any gap.", "r²SCAN can give a metal moments that are too large, or that the real one lacks, and can choose the wrong order."], "structure": {"cell": {"a": 5.584, "c": 9.354}, "sites": [["Sr", "2a", 0, 0, 0], ["Sr", "2c", "1/3", "2/3", 0.25], ["Ru", "4f", "1/3", "2/3", 0.6188], ["O", "6g", 0.5, 0, 0], ["O", "6h", 0.8295, 0.659, 0.25]], "relaxed_in": "r²SCAN", "before_relaxation": {"source": "a calculated one from the Open Quantum Materials Database", "space_group": "P6_3/mmc", "cell": {"a": 5.58, "c": 9.411}, "sites": [["Sr", "2a", 0, 0, 0], ["Sr", "2c", "1/3", "2/3", 0.25], ["Ru", "4f", "1/3", "2/3", 0.6197], ["O", "6g", 0.5, 0, 0], ["O", "6h", 0.8321, 0.6642, 0.25]]}}, "values": {"formation_energy_eV_per_atom": -2.008, "energy_above_hull_meV_per_atom": 44, "cohesive_energy_eV_per_atom": 5.33, "band_gap_eV": 0.0, "states_at_fermi_level_per_eV_per_atom": 0.27, "unenhanced_sommerfeld_coefficient_mJ_per_K2_per_mol_of_atoms": 0.63, "density_g_per_cm3": 6.22, "volume_Å3_per_atom": 12.63, "magnetic_order": "antiferromagnetic", "kind_of_order_is_decided_in_this_method": true, "net_moment_μB_per_formula_unit": 0.0, "dimensions_of_bonding": 3, "is_polar": false, "nearest_neighbours_Å": {"Ru–O": 1.96, "Sr–O": 2.79}, "neighbours": {"Sr1": "12 O (6 at 2.79 and 6 at 2.86 Å) [SrO₁₂ cuboctahedron]", "Sr2": "12 O (6 at 2.79 and 6 at 2.84 Å) [SrO₁₂ anticuboctahedron]", "Ru": "6 O (3 at 1.96 and 3 at 2.00 Å) and 1 Ru at 2.45 Å [RuO₆ octahedron]", "O1": "2 Ru at 1.96 Å (180° apart) and 4 Sr (2 at 2.79 and 2 at 2.84 Å)", "O2": "2 Ru at 2.00 Å (76° apart) and 4 Sr (2 at 2.79 and 2 at 2.86 Å)"}, "shortest_distances_of_other_pairs_Å": {"Sr–Ru": 3.41, "Sr–Sr": 3.98}, "lowest_mixture_of_other_formulas": [{"formula": "Sr4Ru3O10", "space_group": "Cmce", "share_of_atoms": 0.85, "formation_energy_eV_per_atom": -2.18, "structure_is_from": "the Materials Project"}, {"formula": "RuO2", "space_group": "P4_2/mnm", "share_of_atoms": 0.15, "formation_energy_eV_per_atom": -1.193, "structure_is_from": "the Materials Project"}], "energy_above_that_mixture_meV_per_atom": 24}, "measured": ["Measured on SrRuO3 (Pnma): Sommerfeld coefficient 6.6 mJ/(K²·mol of atoms).", "Measured on SrRuO3 (Pnma): band gap 0 eV (a metal, no gap).", "Measured on SrRuO3 (orthorhombic perovskite, Pnma): density 6518 kg/m³.", "Measured on SrRuO3 (orthorhombic, Pnma): density 6.484 g/cm³.", "Measured on SrRuO3 (orthorhombic): saturation moment per atom 0.28 μB (low temperature).", "Measured on SrRuO3 (orthorhombic distorted perovskite (GdFeO3 type), Pnma): saturation moment per atom 0.28 μB (high-field magnetization).", "Measured on SrRuO3 (Pnma): saturation moment per atom 0.32 μB.", "Measured on SrRuO3 (Pnma): volume 12.08 Å³/atom (diffraction)."], "notes_on_the_results": {"notes": ["Through its 12 O, Sr1 shares faces with 8 Sr and 6 Ru, and corners with 6 Sr and 6 Ru. Through its 12 O, Sr2 shares faces with 6 Sr and 8 Ru, and corners with 12 Sr. Through its 6 O, Ru shares faces with 7 Sr and 1 Ru, and corners with 3 Sr and 3 Ru (Ru–O–Ru 180°).", "The crystal lies 44 meV per atom above another structure of this formula, one from the Materials Project in space group Pnma. That structure has a formation energy of −2.052 eV per atom and 12.1 Å³ per atom, and is listed with 20 atoms in its primitive cell. On its own mesh of k-points, that structure's gap is zero in r²SCAN (a full calculation may find another magnetic order, and a gap that differs by about 1 eV). The Materials Project or the COD lists a sample in that space group.", "It has no gap, as the valence and conduction bands overlap, by at least 0.68 eV."]}, "run_times": {"relaxation_and_ground_state": ["The learned potential PET-MAD, first guess at the structure, which DFT may not use (20 atoms): 13 s on 4 vCPUs (AMD EPYC).", "r²SCAN single point, 3 runs (20 atoms): from 18 s (144 k-points, light settings) to 23 s (48 k-points, spin-polarised) on 4 vCPUs (AMD EPYC), summing to 59 s.", "r²SCAN single point, 7 runs (spin-polarised): from 10 s (20 atoms, 144 k-points, light settings) to 27 s (20 atoms, 486 k-points) on 16 vCPUs (AMD EPYC), summing to 2.1 min.", "r²SCAN relaxation, 3 runs (20 atoms, spin-polarised): from 14 s (196 k-points, 5 steps) to 28 s (486 k-points, 4 steps) on 16 vCPUs (AMD EPYC), summing to 65 s.", "r²SCAN single point, 2 runs (20 atoms, 144 k-points, spin-polarised, light settings): 71 s to 2.5 min each on 4 vCPUs (AMD EPYC).", "r²SCAN single point (20 atoms, 144 k-points, spin-polarised, light settings): 31 s on 16 vCPUs (AMD EPYC).", "r²SCAN single point with band energies, 3 runs (20 atoms, 486 k-points, spin-polarised): from 25 s (bands at 11 k-points) to 62 s (bands at 376 k-points) on 16 vCPUs (AMD EPYC), summing to 2.1 min.", "Together these used 1.9 vCPU-hours."]}}